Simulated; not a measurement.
{"formula": "LaAg2As2", "space_group": "I4/mmm", "property": "plasma frequency and Fermi velocity", "method": {"name": "r²SCAN", "program": "The DFT code and BoltzTraP2 26.3.1", "known_error": "In our tests on 28 metals, its plasma frequencies missed the measured ones by 13% in the median and were mostly too high, most of all in the magnets Fe and FeSn, at 1.7 and 2.6 times the measured."}, "notes": ["BoltzTraP2 interpolated the bands from 180 irreducible k-points. The sums over the Fermi surface are at 300 K, without spin–orbit coupling. The plasma frequency is Drude's, unscreened. All electrons are taken to have one mean free path λ, which isn't calculated. Correlations that make electrons heavier are left out."], "structure": {"cell": {"a": 4.154, "c": 12.541}, "sites": [["La", "2a", 0, 0, 0], ["Ag", "4d", 0, 0.5, 0.25], ["As", "4e", 0, 0, 0.3908]], "relaxed_in": "r²SCAN", "starting_structure": "a calculated one from the Alexandria database"}, "values": {"plasma_frequency_eV": 4.28, "rms_fermi_velocity_1e5_m_per_s": 5.93, "resistivity_times_mean_free_path_1e-16_ohm_m2": 17.2, "lowest_plasma_frequency_eV": 3.11, "highest_plasma_frequency_eV": 5.98, "resistivity_times_mean_free_path_along_best_axis_1e-16_ohm_m2": 9.61, "resistivity_times_mean_free_path_along_worst_axis_1e-16_ohm_m2": 28.6}, "ground_state": {"method": "r²SCAN", "program": "dft", "energy_above_hull_meV_per_atom": 122, "magnetic_order": "none"}, "notes_on_the_results": {"notes": ["The plasma frequency is 3.11 eV in the ab plane and 5.98 along c, with a root mean square of 4.28. On their own k-mesh, these sums have 0.43 states per eV and atom at the Fermi level.", "The resistivity times λ is 28.6 × 10⁻¹⁶ Ω m² in the ab plane and 9.61 along c, with a harmonic mean of 17.2."]}, "run_times": {"this_property": ["r²SCAN single point with band energies, 3 runs (5 atoms, 400 k-points): from 6 s (bands at 87 k-points) to 21 s (bands at 320 k-points) on 4 vCPUs, summing to 36 s.", "BoltzTraP2, band interpolation and Boltzmann transport, 2 runs (5 atoms, 4 bands): 8 s (180 irreducible k-points) and 9 s (87 irreducible k-points) on 4 vCPUs (Intel Xeon).", "Together these used 3.5 vCPU-minutes."]}}